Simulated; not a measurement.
{"formula": "Y2OS2", "space_group": "P2_1/c", "property": "point defect", "of": {"defect": "O vacancy"}, "method": {"name": "HSE06 supercell at one k-point, with the atoms held where r²SCAN left them after a search in PBEsol, and corrected for its size", "program": "VASP 6.6.1, with our DFT code for the band gap and the permittivities, and pydefect 0.10.1 for the correction", "known_error": "Seven anion vacancies' levels were 0.5 eV from measured ones on average."}, "notes": ["Charges from +2 to 0 were calculated, in a supercell of 60 atoms whose images lie 9.7 Å apart. There, at one mean-value k-point, away from Γ, VASP relaxed six defect structures with PBEsol, and then, with r²SCAN, the best at each charge that the defect held. A relaxation stops, often at its first step in the second functional, once it is predicted to gain under 4 meV more in the first or 8 meV in the second, and that gain is counted. One that runs out of steps may have up to 50 meV left. The size correction (after Kumagai and Oba) uses a static permittivity of 15.8 to 17.3 by axis.", "The remaining notes are on the crystal's structure and ground state.", "The gap in r²SCAN is typically 20 to 30% too narrow, by our tests."], "caution": "Some of these results are doubtful; see the notes after them.", "values": {"host_band_gap_eV": 3.58, "stable_charges": [2, 1, 0], "further_charges_may_be_stable": true, "transition_levels": [{"charges": "+2/+1", "above_valence_band_eV": 1.81, "below_conduction_band_eV": 1.77}, {"charges": "+1/0", "above_valence_band_eV": 2.6, "below_conduction_band_eV": 0.98}]}, "structure": {"cell": {"a": 8.282, "b": 6.89, "c": 6.866, "beta": 99.48}, "sites": [["Y", "4e", 0.0757, 0.1444, 0.3217], ["Y", "4e", 0.3612, 0.5541, 0.2497], ["O", "4e", 0.1166, 0.0872, 0.6494], ["S", "4e", 0.1801, 0.6335, 0.5758], ["S", "4e", 0.4241, 0.2234, 0.4694]], "relaxed_in": "r²SCAN", "starting_structure": "a measured one from the Crystallography Open Database"}, "ground_state": {"method": "r²SCAN", "program": "our DFT code", "energy_above_hull_meV_per_atom": 11, "magnetic_order": "none"}, "notes_on_the_results": {"notes": ["VASP then ran HSE06 on three of the defect's structures and on the perfect cell, with the atoms held. Those are the states that were stable in r²SCAN or might become so, and the hybrid hasn't tested any other charge. The valence-band top is the perfect cell's highest level, moved by r²SCAN's step from its k-point to the true top, and the gap of 3.6 eV is HSE06's by our DFT code.", "As the Fermi level rises through the gap, the defect's charge goes from +2 to +1, then 0. (+2/+1) lies 1.81 eV above the valence-band top and 1.77 eV below the conduction-band bottom. (+1/0) lies 2.60 eV above the valence-band top and 0.98 eV below the conduction-band bottom. No negative state was found to be stable in the gap.", "Counting from the valence-band top, the study from r²SCAN's energies, in the same gap, has (+2/+1) at 1.79 eV; (+1/0) at 2.64 eV.", "At a charge of +2, its 4 nearest Y (at first 2.25 to 2.29 Å away) move about 0.25 Å outwards. At a charge of +1, with one unpaired electron and 85% of the atoms' spin on four Y, its 4 nearest Y (at first 2.25 to 2.29 Å away) move about 0.15 Å outwards. At a charge of 0, its 4 nearest Y (at first 2.25 to 2.29 Å away) move about 0.05 Å outwards.", "No run was made at a negative charge, since the search stops where PBEsol shows no level of the defect's own for more electrons, so such a state isn't ruled out.", "HSE06 often makes so wide a gap too narrow, by a few tenths of an eV or, in the widest, by over 2 eV, so levels may lie further from one edge or both than is given, and one just inside the true gap may be missed."]}, "run_times": {"this_property": ["Our DFT code, r²SCAN single point (20 atoms, 24 k-points): 11 s on 4 vCPUs (AMD EPYC).", "Our DFT code, HSE06 single point with band energies (20 atoms, 24 k-points, bands at 1 k-point): 1.8 min on 16 vCPUs (AMD EPYC).", "Our DFT code, r²SCAN single point with band energies (20 atoms, 54 k-points, bands at 4 k-points): 18 s on 4 vCPUs (AMD EPYC).", "Our DFT code, r²SCAN DFPT Γ-point phonons, permittivity and Born charges with their ground state (20 atoms, 24 k-points, further k-points of its own for the field's response): 55 s on 16 vCPUs (AMD EPYC).", "pydefect, finite-size charge corrections, 8 runs: 2 to 3 s each on 4 vCPUs (AMD EPYC), summing to 21 s.", "Its runs, timed or not, include those on the perfect crystal, and the semilocal search for the defect's structures."]}}